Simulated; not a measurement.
{"material": "amorphous SiO₂/largely crystalline HfO₂ with an oxide layer of Te", "family": "dipole layers between amorphous silica and largely crystalline hafnia", "design": {"dopant": "Te", "codopant": null, "share": 50}, "added_cations_1e14_per_cm2": {"Te": 7.26}, "method": "Learned potentials made this structure. NEP89 quenched the two films, and PET-MAD relaxed them, and then, with every mass set to 25 u, melted the middle of the stack at 5000 K, held it at 3200 K for 4.5 ps, cooled it to 1400 K in 9 ps and then to 100 K, and relaxed it. r²SCAN at 500 eV (PAW, Γ point, dipole correction) then relaxed it for up to 12 steps, towards 0.12 eV/Å. Atoms tagged 0 stayed where the potentials put them, and those tagged 2 moved as one body. The undoped stacks' and crystalline oxides' values were calculated beforehand in the DFT code, with the same PAW files. A threshold shift is the vacuum step of a blank, which is the same stack with a layer of HfO₂, less this stack's.", "check_against_measurements": "This method missed its check: for six elements, differences between mean shifts were 0.32 V off, where 0.25 was allowed and predicting no change gives 0.44. That supports a large change's direction, and not its size. The other quantities are unchecked. No measured shift was compared for Te.", "limits": "There is no silicon channel, gate metal or fixed charge, and the layer was put at the interface by hand. The potentials have no explicit long-range electrostatics. PET-MAD's energies favour large dipoles more than r²SCAN's do, so it probably exaggerates differences between layers. The slab's free faces can set its gap. The melt's height is fixed by an assumed volume for each oxide, which the added thickness mostly repeats.", "note": "This is one small glass. Its step scatters from glass to glass by 0.6 to 1.2 V, depending on the layer, so only the mean of many is a prediction. A state's shares are as the DFT code divides it among the atoms, and another division would give other shares.", "zero_of_the_shifts": "The blank only adds HfO₂ to HfO₂, which should shift nothing, yet its vacuum step lies 0.26 ± 0.05 V from that of the stack with no layer, for an unknown cause. So the zero of these shifts is unsure by about that much, and those from the blank were mostly more negative than the measured ones.", "threshold_shift_of_all_cells_V": {"mean": -0.907, "standard_error": 0.072, "cells": 128, "mean_from_the_stack_with_no_layer": -0.642}, "r2SCAN": {"vacuum_step_hafnia_less_silica_eV": -0.975, "slab_gap_eV": 3.381, "highest_filled_state_shares": {"O": 0.73, "Si": 0.0, "Hf": 0.02, "Te": 0.25}, "lowest_empty_state_shares": {"O": 0.44, "Si": 0.01, "Hf": 0.03, "Te": 0.52}, "threshold_shift_V": -0.727, "largest_force_left_eV_per_angstrom": 0.086, "dopants": {"Te": {"effective_coordination_number": 3.09, "oxygen_bond_angstrom": 1.901, "share_of_its_oxygens_on_Si": 0.2, "share_of_its_oxygens_on_Hf": 0.6}}, "Si_O_Si_bridges": 44, "oxygens_on_one_Si": 8, "O_O_bonds": 0}, "structure_from_the_learned_potentials": {"cell_angstrom": [10.5, 10.5, 30.0], "elements": "O O O O O Si Si Si Si O Si Si O O O O O O O O Si Si O O Si Si O O O O Si O O Si Si O O Si O O Si Si Si Si O Si O O O O O O Si Si O O O Si O O O O O Si O O O O O Si O O Hf O Hf Hf Hf Hf O O O O O O O O O O O Hf O O O O O O O O O O O O O O Hf Hf Hf O O O O O Hf Hf Hf O O O O O Hf Hf Hf Hf Hf Hf O Hf O Hf Hf O O O O O Hf Hf O O Hf O O O Te Te O O O O O Te O O O Te O O Te O Te Te Te O O O O O", "tags": "011010011110010011100101011000111100001111111011100001110000000000111001221111211121211221222121121212211212212121211212122122221122111121222112111111111111111111111111", "positions_angstrom": [[1.5, 6.109, 8.598], [9.466, 3.854, 16.01], [2.098, 2.289, 15.507], [9.453, 1.032, 5.271], [2.301, 9.467, 15.822], [4.208, 8.184, 6.276], [9.647, 2.476, 6.066], [9.955, 5.99, 11.005], [5.074, 7.256, 12.812], [5.043, 8.454, 11.688], [7.029, 3.847, 9.413], [3.072, 6.487, 8.465], [7.533, 4.379, 7.968], [3.539, 4.123, 10.388], [8.498, 3.562, 5.653], [2.8, 2.696, 7.59], [2.278, 1.76, 9.876], [10.283, 2.435, 11.649], [6.068, 4.974, 10.097], [9.347, 2.106, 7.629], [7.524, 4.675, 6.381], [0.678, 3.56, 12.385], [7.769, 8.031, 7.71], [6.844, 3.352, 21.145], [6.704, 9.218, 7.74], [0.04, 6.651, 8.879], [8.971, 8.407, 13.496], [3.265, 4.152, 5.506], [8.193, 6.123, 5.997], [9.105, 8.671, 5.47], [3.078, 2.693, 10.961], [8.209, 9.041, 16.831], [9.133, 0.815, 9.792], [5.351, 1.332, 9.976], [9.963, 10.041, 5.783], [0.976, 9.902, 5.263], [5.645, 8.907, 6.555], [2.952, 1.328, 8.455], [6.213, 0.198, 10.696], [0.287, 3.83, 13.911], [7.982, 7.61, 12.51], [4.566, 5.354, 10.618], [8.913, 1.935, 10.965], [4.341, 2.243, 17.731], [9.555, 5.477, 9.481], [2.338, 2.895, 6.034], [0.544, 4.982, 11.619], [3.827, 6.599, 9.888], [0.087, 7.396, 10.368], [3.351, 7.867, 7.63], [0.69, 3.065, 5.902], [9.98, 10.101, 7.405], [4.397, 5.188, 6.144], [6.163, 9.087, 10.689], [5.92, 8.816, 9.121], [4.447, 1.874, 11.224], [5.934, 4.643, 5.941], [2.359, 10.478, 5.878], [3.961, 5.355, 7.713], [3.424, 9.337, 5.456], [2.252, 0.192, 7.511], [2.692, 1.472, 5.284], [4.458, 0.77, 8.719], [8.807, 7.499, 6.603], [10.143, 7.243, 7.466], [4.354, 6.725, 5.53], [4.066, 7.582, 14.027], [8.19, 3.299, 10.429], [6.15, 2.503, 9.226], [9.003, 0.622, 8.187], [7.481, 0.161, 7.757], [4.7, 5.828, 12.156], [3.998, 5.061, 24.308], [5.148, 3.31, 24.733], [0.897, 8.593, 20.096], [9.23, 3.136, 17.99], [4.047, 5.201, 20.795], [10.008, 1.689, 20.746], [10.397, 3.319, 24.737], [5.466, 1.634, 18.718], [4.595, 3.242, 14.352], [9.551, 3.661, 20.153], [2.705, 3.317, 24.683], [2.556, 5.246, 15.382], [5.468, 5.061, 22.919], [5.858, 10.271, 21.165], [1.052, 6.809, 21.05], [5.467, 8.563, 22.916], [10.394, 10.318, 24.732], [8.745, 0.018, 18.181], [7.952, 10.317, 24.682], [7.994, 8.566, 22.725], [5.468, 1.564, 22.914], [9.834, 6.963, 15.955], [2.703, 10.314, 24.679], [8.197, 1.078, 20.004], [0.575, 4.155, 17.787], [2.747, 1.569, 22.724], [4.8, 6.539, 16.43], [2.745, 8.568, 22.72], [2.92, 2.217, 18.578], [5.145, 10.313, 24.729], [5.142, 6.811, 24.731], [7.554, 4.134, 18.4], [9.292, 7.483, 17.885], [1.333, 10.319, 23.206], [6.312, 1.562, 20.433], [7.996, 5.065, 22.727], [10.393, 6.816, 24.733], [2.629, 5.049, 19.554], [7.951, 6.82, 24.682], [1.392, 2.861, 20.946], [6.586, 3.313, 23.207], [1.162, 3.949, 15.765], [1.336, 3.32, 23.208], [9.567, 8.897, 19.401], [6.909, 6.872, 21.062], [7.997, 1.569, 22.726], [4.173, 7.128, 21.047], [7.955, 3.317, 24.684], [7.632, 5.064, 20.32], [3.995, 8.562, 24.305], [9.246, 8.566, 24.31], [0.685, 5.357, 19.535], [6.582, 6.813, 23.208], [9.249, 5.066, 24.311], [2.701, 6.818, 24.675], [4.001, 1.563, 24.308], [4.613, 3.731, 17.27], [5.914, 5.173, 17.475], [6.584, 10.314, 23.207], [0.217, 8.568, 22.92], [4.888, 8.115, 18.657], [6.895, 9.585, 18.844], [5.642, 5.215, 19.552], [10.452, 9.776, 17.135], [9.249, 1.568, 24.311], [5.628, 8.317, 20.484], [0.219, 1.572, 22.92], [2.746, 5.063, 22.722], [1.331, 6.817, 23.204], [6.166, 0.662, 14.186], [7.727, 3.136, 13.803], [0.217, 5.067, 22.918], [7.886, 1.204, 14.051], [3.124, 7.04, 15.622], [10.343, 1.456, 18.808], [7.584, 8.496, 11.217], [7.169, 6.966, 17.767], [4.262, 2.982, 20.9], [8.332, 1.601, 17.087], [10.47, 8.392, 14.807], [8.734, 6.243, 12.02], [0.754, 7.083, 18.477], [8.116, 1.131, 12.143], [2.909, 1.735, 20.49], [2.185, 2.944, 12.276], [9.134, 6.045, 19.333], [1.724, 10.49, 17.254], [4.314, 1.177, 16.492], [3.841, 1.653, 14.628], [6.203, 8.618, 17.314], [8.405, 4.701, 14.669], [6.954, 4.885, 15.772], [6.636, 7.172, 13.315], [0.767, 10.475, 21.072], [2.188, 9.444, 18.815], [1.243, 7.318, 14.04]]}, "structure_after_r2SCAN": {"cell_angstrom": [10.5, 10.5, 30.0], "elements": "O O O O O Si Si Si Si O Si Si O O O O O O O O Si Si O O Si Si O O O O Si O O Si Si O O Si O O Si Si Si Si O Si O O O O O O Si Si O O O Si O O O O O Si O O O O O Si O O Hf O Hf Hf Hf Hf O O O O O O O O O O O Hf O O O O O O O O O O O O O O Hf Hf Hf O O O O O Hf Hf Hf O O O O O Hf Hf Hf Hf Hf Hf O Hf O Hf Hf O O O O O Hf Hf O O Hf O O O Te Te O O O O O Te O O O Te O O Te O Te Te Te O O O O O", "tags": "011010011110010011100101011000111100001111111011100001110000000000111001221111211121211221222121121212211212212121211212122122221122111121222112111111111111111111111111", "positions_angstrom": [[1.5, 6.109, 8.598], [9.573, 4.232, 16.062], [2.199, 2.486, 15.509], [9.453, 1.032, 5.271], [2.393, 9.629, 15.885], [4.208, 8.184, 6.276], [9.647, 2.476, 6.066], [9.977, 6.013, 11.006], [5.152, 7.336, 12.81], [5.103, 8.526, 11.684], [7.016, 3.866, 9.414], [3.072, 6.487, 8.465], [7.533, 4.379, 7.968], [3.584, 4.142, 10.449], [8.498, 3.562, 5.653], [2.8, 2.696, 7.59], [2.286, 1.789, 9.872], [10.275, 2.476, 11.658], [6.088, 5.022, 10.091], [9.347, 2.106, 7.629], [7.524, 4.675, 6.381], [0.69, 3.582, 12.402], [7.769, 8.031, 7.71], [7.006, 3.707, 21.165], [6.704, 9.218, 7.74], [0.044, 6.654, 8.88], [9.077, 8.489, 13.45], [3.265, 4.152, 5.506], [8.193, 6.123, 5.997], [9.105, 8.671, 5.47], [3.091, 2.704, 10.971], [8.306, 9.373, 16.851], [9.136, 0.828, 9.798], [5.35, 1.354, 9.969], [9.963, 10.041, 5.783], [0.976, 9.902, 5.263], [5.645, 8.907, 6.555], [2.952, 1.328, 8.455], [6.276, 0.253, 10.654], [0.327, 3.865, 13.935], [8.061, 7.698, 12.492], [4.594, 5.393, 10.642], [8.909, 1.949, 10.979], [4.451, 2.494, 17.741], [9.574, 5.474, 9.49], [2.338, 2.895, 6.034], [0.555, 5.008, 11.638], [3.825, 6.606, 9.888], [0.101, 7.412, 10.354], [3.351, 7.867, 7.63], [0.69, 3.065, 5.902], [9.98, 10.101, 7.405], [4.397, 5.188, 6.144], [6.219, 9.142, 10.679], [5.936, 8.828, 9.126], [4.442, 1.854, 11.229], [5.934, 4.643, 5.941], [2.359, 10.478, 5.878], [3.961, 5.355, 7.713], [3.424, 9.337, 5.456], [2.252, 0.192, 7.511], [2.692, 1.472, 5.284], [4.458, 0.77, 8.719], [8.807, 7.499, 6.603], [10.143, 7.243, 7.466], [4.354, 6.725, 5.53], [4.163, 7.682, 14.03], [8.169, 3.294, 10.419], [6.099, 2.553, 9.215], [9.003, 0.622, 8.187], [7.481, 0.161, 7.757], [4.769, 5.908, 12.162], [4.19, 5.416, 24.319], [5.34, 3.665, 24.744], [0.977, 8.917, 20.146], [9.369, 3.447, 18.03], [4.204, 5.548, 20.819], [10.121, 2.027, 20.785], [10.59, 3.675, 24.748], [5.558, 1.873, 18.739], [4.665, 3.365, 14.287], [9.716, 4.004, 20.175], [2.898, 3.673, 24.695], [2.644, 5.404, 15.304], [5.661, 5.417, 22.93], [6.067, 10.62, 21.18], [1.165, 7.127, 21.062], [5.66, 8.918, 22.928], [10.587, 10.674, 24.743], [8.859, 0.335, 18.214], [8.145, 10.672, 24.693], [8.187, 8.922, 22.736], [5.661, 1.92, 22.925], [9.988, 7.306, 15.925], [2.895, 10.67, 24.69], [8.298, 1.485, 19.978], [0.737, 4.427, 17.788], [2.939, 1.925, 22.735], [4.837, 6.738, 16.46], [2.938, 8.924, 22.731], [3.027, 2.506, 18.584], [5.337, 10.669, 24.74], [5.335, 7.167, 24.743], [7.674, 4.412, 18.424], [9.441, 7.816, 17.85], [1.526, 10.675, 23.217], [6.405, 1.936, 20.458], [8.188, 5.421, 22.738], [10.586, 7.171, 24.744], [2.791, 5.409, 19.569], [8.143, 7.175, 24.694], [1.555, 3.188, 20.939], [6.779, 3.669, 23.218], [1.249, 4.145, 15.76], [1.529, 3.675, 23.22], [9.661, 9.203, 19.425], [7.093, 7.222, 21.058], [8.19, 1.924, 22.737], [4.368, 7.456, 21.102], [8.147, 3.672, 24.695], [7.792, 5.408, 20.321], [4.188, 8.918, 24.316], [9.438, 8.922, 24.321], [0.843, 5.689, 19.524], [6.775, 7.168, 23.219], [9.441, 5.421, 24.322], [2.894, 7.174, 24.686], [4.193, 1.918, 24.319], [4.753, 3.975, 17.279], [6.03, 5.437, 17.502], [6.776, 10.67, 23.218], [0.41, 8.924, 22.931], [5.064, 8.356, 18.683], [7.013, 9.88, 18.853], [5.795, 5.546, 19.567], [10.563, 10.001, 17.181], [9.442, 1.924, 24.322], [5.804, 8.664, 20.498], [0.411, 1.927, 22.932], [2.939, 5.419, 22.733], [1.524, 7.173, 23.215], [6.323, 0.763, 14.316], [7.846, 3.223, 13.894], [0.41, 5.423, 22.929], [8.021, 1.299, 14.113], [3.203, 7.191, 15.611], [10.475, 1.742, 18.862], [7.652, 8.572, 11.194], [7.302, 7.245, 17.681], [4.421, 3.296, 20.867], [8.545, 1.912, 17.066], [10.6, 8.642, 14.702], [8.754, 6.3, 12.002], [0.887, 7.415, 18.488], [8.126, 1.19, 12.195], [3.047, 2.06, 20.485], [2.187, 2.946, 12.28], [9.271, 6.342, 19.264], [1.828, 10.69, 17.285], [4.408, 1.422, 16.51], [3.902, 1.808, 14.65], [6.33, 8.903, 17.324], [8.439, 4.849, 14.675], [7.004, 5.048, 15.77], [6.717, 7.275, 13.306], [0.891, 10.814, 21.096], [2.305, 9.746, 18.893], [1.338, 7.538, 13.956]]}, "run_times": ["melt and quench of 2 cells with the learned potential PET-MAD, 64 runs (168 atoms): 2,813 to 6,024 s each on 4 vCPUs (AMD EPYC, Intel Xeon).", "r²SCAN relaxation, 128 runs (168 atoms): 122 to 810 s each on 16 vCPUs (AMD EPYC, Intel Xeon).", "HSE06 single point, 4 runs (168 atoms): 427 to 714 s each on 16 vCPUs (AMD EPYC, Intel Xeon)."]}